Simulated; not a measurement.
{"formula": "YPd2AgGa2", "space_group": "P-3m1", "property": "relaxed structure and formation energy", "method": {"name": "r²SCAN", "program": "dft", "known_error": "On alloys and other crystals with few anions or none in our tests, it missed measured formation enthalpies by 0.05 eV per atom and volumes by 1.5% on average. Its competing phases and elements may have used any of our builds. Put on one zero, their energies agreed within 0.13 meV per atom in nine of ten, but about one magnetic run in fifty ended in another state."}, "notes": ["A learned potential took the relaxation's first steps, and DFT finished it. No distortion of lower symmetry was looked for, except any that an order of spins or orbitals brings, so the crystal may be unstable against one.", "The hull is built from a list of measured and predicted phases of these elements, in the same method. Most of those were relaxed by a learned potential and then loosely by DFT, which in a few left the potential's cell as it was.", "In our tests the cohesive energies of 22 transition metals missed by 0.4 eV per atom on average, and a compound carries its elements' errors in proportion.", "The states at the Fermi level are averaged over about 0.1 eV.", "The formation energy is relative to hcp Y (ferromagnetic in r²SCAN, unlike the real metal; the moments lower that metal by about 40 meV per Y atom), fcc Pd (ferromagnetic in r²SCAN, unlike the real metal; the moments lower that metal by about 10 meV per Pd atom), fcc Ag and α-Ga.", "Our list of phases has no other structure of this formula, so none was compared."], "values": {"formation_energy_eV_per_atom": -0.66, "energy_above_hull_meV_per_atom": 52, "cohesive_energy_eV_per_atom": 4.14, "band_gap_eV": 0.0, "states_at_fermi_level_per_eV_per_atom": 0.42, "unenhanced_sommerfeld_coefficient_mJ_per_K2_per_mol_of_atoms": 0.99, "density_g_per_cm3": 8.5, "volume_Å3_per_atom": 17.88, "magnetic_order": "none", "dimensions_of_bonding": 3, "is_polar": false, "nearest_neighbours_Å": {"Pd–Ga": 2.54, "Ag–Ga": 2.87, "Y–Pd": 3.14}, "neighbours": {"Y": "6 Pd at 3.14 Å, 6 Ga at 3.15 Å and 2 Ag at 3.20 Å", "Pd": "4 Ga (3 at 2.54 and 1 at 2.69 Å), 3 Ag at 2.87 Å and 3 Y at 3.14 Å", "Ag": "6 Ga at 2.87 Å, 6 Pd at 2.87 Å and 2 Y at 3.20 Å", "Ga": "4 Pd (3 at 2.54 and 1 at 2.69 Å), 3 Ag at 2.87 Å and 3 Y at 3.15 Å"}, "shortest_distances_of_other_pairs_Å": {"Ga–Ga": 3.69, "Pd–Pd": 3.7}, "lowest_mixture_of_other_formulas": [{"formula": "YPd3Ga2", "space_group": "P6_3/mmc", "share_of_atoms": 0.5, "formation_energy_eV_per_atom": -0.853, "structure_is_from": "Alexandria"}, {"formula": "YPdGa2", "space_group": "Cmcm", "share_of_atoms": 0.333, "formation_energy_eV_per_atom": -0.857, "structure_is_from": "the Materials Project"}, {"formula": "Ag", "share_of_atoms": 0.167}], "energy_above_that_mixture_meV_per_atom": 52}, "structure": {"cell": {"a": 4.396, "c": 6.41}, "sites": [["Y", "1a", 0, 0, 0], ["Pd", "2d", "1/3", "2/3", 0.2895], ["Ag", "1b", 0, 0, 0.5], ["Ga", "2d", "1/3", "2/3", 0.7086]], "relaxed_in": "r²SCAN", "before_relaxation": {"source": "a calculated one from the Alexandria database", "space_group": "P-3m1", "cell": {"a": 4.431, "c": 6.451}, "sites": [["Y", "1a", 0, 0, 0], ["Pd", "2d", "1/3", "2/3", 0.2813], ["Ag", "1b", 0, 0, 0.5], ["Ga", "2d", "1/3", "2/3", 0.7068]]}}, "notes_on_the_results": {"notes": ["No lower state came from starting with parallel spins."]}, "run_times": {"relaxation_and_ground_state": ["The learned potential PET-MAD, first guess at the structure, which DFT may not use (6 atoms): 11 s on 4 vCPUs (AMD EPYC).", "r²SCAN single point, 5 runs (6 atoms): from 9 s (384 k-points, light settings) to 15 s (972 k-points) on 4 vCPUs (AMD EPYC), summing to 57 s.", "r²SCAN relaxation (6 atoms, 450 k-points, 5 steps): 20 s on 4 vCPUs (AMD EPYC).", "r²SCAN single point with band energies (6 atoms, 450 k-points, bands at 254 k-points): 20 s on 4 vCPUs (AMD EPYC).", "Together these used 7.2 vCPU-minutes."]}}